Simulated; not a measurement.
{"formula": "KRuO3", "space_group": "R-3", "property": "relaxed structure and formation energy", "method": {"name": "r²SCAN", "program": "dft", "known_error": "On oxides and halides in our tests, it missed measured formation enthalpies by 0.07 eV per atom and volumes by 1% on average. Its competing phases and elements may have used any of our builds. Put on one zero, their energies agreed within 0.13 meV per atom in nine of ten, but about one magnetic run in fifty ended in another state."}, "notes": ["A learned potential took the relaxation's first steps, and DFT finished it. No distortion of lower symmetry was looked for, except any that an order of spins or orbitals brings, so the crystal may be unstable against one.", "The hull is built from a list of measured and predicted phases of these elements, in the same method. Most of those were relaxed by a learned potential and then loosely by DFT, which in a few left the potential's cell as it was.", "In our tests the cohesive energies of 22 transition metals missed by 0.4 eV per atom on average, and a compound carries its elements' errors in proportion.", "The formation energy is relative to bcc K, hcp Ru and O₂ molecules.", "The calculation leaves out spin–orbit coupling, which is strong on Ru, and can change or remove the moments, and with them the order and any gap.", "r²SCAN can choose the wrong magnetic order, or give one to a crystal that really has none."], "caution": "Some of these results are doubtful; see the notes after them.", "values": {"formation_energy_eV_per_atom": -1.4, "energy_above_hull_meV_per_atom": 31, "cohesive_energy_eV_per_atom": 4.53, "band_gap_eV": 0.9, "gap_is_direct": true, "least_direct_gap_eV": 0.9, "density_g_per_cm3": 4.29, "volume_Å3_per_atom": 14.55, "magnetic_order": "antiferromagnetic", "kind_of_order_is_decided_in_this_method": true, "net_moment_μB_per_formula_unit": 0.0, "dimensions_of_bonding": 3, "is_polar": false, "nearest_neighbours_Å": {"Ru–O": 1.95, "K–O": 2.55}, "neighbours": {"K": "6 O (3 at 2.55 and 3 at 2.86 Å) [3 more O at 3.54 Å]", "Ru": "6 O (3 at 1.95 and 3 at 1.96 Å) [RuO₆ octahedron, angles 76 to 100°]", "O": "2 Ru at 1.95 and 1.96 Å (104° apart) and 2 K at 2.55 and 2.86 Å"}, "shortest_distances_of_other_pairs_Å": {"Ru–Ru": 3.07, "K–K": 3.2, "K–Ru": 3.45}, "lowest_mixture_of_other_formulas": [{"formula": "K2RuO4", "space_group": "P2_1/c", "share_of_atoms": 0.7, "formation_energy_eV_per_atom": -1.506, "structure_is_by_analogy": true}, {"formula": "RuO2", "space_group": "P4_2/mnm", "share_of_atoms": 0.3, "formation_energy_eV_per_atom": -1.193, "structure_is_from": "the Materials Project"}], "energy_above_that_mixture_meV_per_atom": 13}, "structure": {"cell": {"a": 5.323, "c": 17.788}, "sites": [["K", "6c", 0, 0, 0.1414], ["Ru", "6c", 0, 0, 0.3352], ["O", "18f", 0.0037, 0.3952, 0.9402]], "relaxed_in": "r²SCAN", "before_relaxation": {"source": "a calculated one from the Open Quantum Materials Database", "space_group": "R-3", "cell": {"a": 5.423, "c": 17.117}, "sites": [["K", "6c", 0, 0, 0.1368], ["Ru", "6c", 0, 0, 0.3346], ["O", "18f", 0.0032, 0.4086, 0.9376]]}}, "notes_on_the_results": {"notes": ["Through its 6 O, Ru shares edges with 3 Ru. That count leaves out K.", "The crystal lies 31 meV per atom above another structure of this formula, one from our own calculations in space group P6_3/mmc. That structure has a formation energy of −1.431 eV per atom and 13.2 Å³ per atom, and is listed with 20 atoms in its primitive cell. On its own mesh of k-points, that structure's gap is 1.1 eV in r²SCAN (a full calculation may find another magnetic order, and a gap that differs by about 1 eV).", "The band gap is direct, at a point near k = (0.66, −0.33, 0.1). The conduction bands are as low at a point near k = (0.24, 0.22, 0.02), to within 0.01 eV. Here k is in the reciprocal axes of the conventional cell.", "Without a U, the gap in r²SCAN of a compound with moments on an open d shell can be several times too narrow."]}, "run_times": {"relaxation_and_ground_state": ["The learned potential PET-MAD, first guess at the structure, which DFT may not use (10 atoms): 11 s on 4 vCPUs (AMD EPYC).", "r²SCAN single point, 12 runs (10 atoms): from 8 s (81 k-points, spin-polarised) to 37 s (245 k-points, spin-polarised) on 4 vCPUs, summing to 3.5 min.", "r²SCAN single point, 14 runs (spin-polarised): from 4 s (20 atoms, 98 k-points, light settings) to 28 s (20 atoms, 100 k-points, light settings) on 16 vCPUs, summing to 2.4 min.", "r²SCAN relaxation, 8 runs (spin-polarised): from 7 s (10 atoms, 245 k-points, 6 steps) to 39 s (20 atoms, 72 k-points, 7 steps) on 16 vCPUs, summing to 2.8 min.", "r²SCAN single point with band energies, 3 runs (10 atoms, 245 k-points, spin-polarised): from 8 s (bands at 30 k-points) to 26 s (bands at 140 k-points) on 16 vCPUs, summing to 43 s.", "Together these used 1.8 vCPU-hours."]}}